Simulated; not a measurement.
{"formula": "RbCaCuF6", "space_group": "Imma", "property": "effective masses", "method": {"name": "r²SCAN without spin–orbit coupling or phonons, as the bare bands' conductivity masses, averaged over each edge's carriers at 300 K", "program": "The DFT code and BoltzTraP2 26.3.1"}, "notes": ["A carrier's mass is the harmonic mean over directions.", "The distance to the next band is the least at one k-point, among the states within 0.1 eV of the edge.", "The moments are held in their order, which a real crystal may have lost at 300 K. Another order, even of nearly the same energy, can halve or double a heavy mass.", "Values are capped at 50 mₑ. A heavier mass is only rough, and the interpolation's noise can make it far too light.", "Coordinates of k are in the reciprocal axes of the conventional cell.", "The remaining notes are on the crystal's structure and ground state.", "r²SCAN can choose the wrong magnetic order, or give one to a crystal that really has none."], "caution": "Some of these results are doubtful; see the notes after them.", "structure": {"cell": {"a": 7.615, "b": 7.266, "c": 9.894}, "sites": [["Rb", "4e", 0, 0.25, 0.6511], ["Ca", "4c", 0.25, 0.25, 0.25], ["Cu", "4a", 0, 0, 0], ["F", "4e", 0, 0.25, 0.0512], ["F", "4e", 0, 0.25, 0.3609], ["F", "16j", 0.1739, 0.0245, 0.8673]], "relaxed_in": "r²SCAN", "starting_structure": "a calculated one from the Alexandria database"}, "values": {"electron_mass_mₑ": 4.9, "electron_masses_by_direction_mₑ": {"along b": 1.7, "along c": 46, "along a": "over 50"}, "electron_density_of_states_mass_mₑ": 11, "effective_density_of_conduction_states_at_300_K_per_cm3": 8.9e+20, "conduction_bottom_at": "zone-boundary point k = (0, 0.5, 0.5)", "distance_to_the_next_conduction_band_of_its_spin_eV": 0.54, "hole_mass_mₑ": 6.9, "hole_masses_by_direction_mₑ": {"along c": 3.8, "along a": 6.0, "along b": "over 50"}, "hole_density_of_states_mass_mₑ": 12, "effective_density_of_valence_states_at_300_K_per_cm3": 1e+21, "valence_top_at": "zone-boundary point k = (0.5, 0.5, 0)", "distance_to_the_next_valence_band_of_its_spin_eV": 0.5}, "ground_state": {"method": "r²SCAN", "program": "dft", "energy_above_hull_meV_per_atom": 19, "magnetic_order": "antiferromagnetic"}, "notes_on_the_results": {"notes": ["Electrons, whose edge lies at the zone-boundary point k = (0, 0.5, 0.5): 1.73 mₑ along b, 46.0 along c and 62 along a, with a harmonic mean of 4.88. Their density-of-states mass, with all bands and valleys, is 10.8 mₑ. At the edge's own wavevector, the next band of its spin lies 0.69 eV higher. Among the states within 0.1 eV of the edge, that vertical distance falls to about 0.54 eV.", "Holes, whose edge lies at the zone-boundary point k = (0.5, 0.5, 0): 3.78 mₑ along c, 6.04 along a and 180 along b, with a harmonic mean of 6.89. Their density-of-states mass, with all bands and valleys, is 12.0 mₑ. At the edge's own wavevector, the next band of its spin lies 0.69 eV lower. Among the states within 0.1 eV of the edge, that vertical distance falls to about 0.50 eV.", "The gap of these bands, 1.49 eV, is well under HSE06's, 3.59, but HSE06 can overstate the gaps of such compounds, so either may be the nearer.", "The remaining notes are on the crystal's structure and ground state.", "Without a U, the gap in r²SCAN of a compound with moments on an open d shell can be several times too narrow."], "on_the_method": {"known_error": "We have no test on magnets or on bands as narrow as its electrons' and holes', whose masses depend strongly on the functional, and whose real carriers often hop as small polarons."}}, "run_times": {"this_property": ["r²SCAN single point with band energies, 6 runs (18 atoms, 5×5×5 k-mesh, spin-polarised): from 21 s (bands at 2 k-points) to 92 s (bands at 320 k-points) on 16 vCPUs (Intel Xeon), summing to 6.2 min.", "BoltzTraP2, band interpolation and Boltzmann transport (18 atoms, 4 bands, 578 irreducible k-points): 5 s on 4 vCPUs (AMD EPYC).", "Together these used 1.7 vCPU-hours."]}}